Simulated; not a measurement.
{"formula": "CaEuRh2Sn4", "space_group": "Amm2", "property": "Bader charges", "method": {"name": "r²SCAN, with Bader's analysis of the density", "program": "our DFT code", "known_error": "In our tests on over 100 crystals, our DFT code's and VASP's mean charges of an element differed by 0.01 e in the median, and by about 0.3 e at most, in perchlorates, where our DFT code's match a calculation with all the electrons."}, "notes": ["Sites are numbered by element in the order of the structure's list, and are given only where an element's atoms differ by 0.05 e or more.", "A Bader charge is not an oxidation state: in a salt it's usually smaller, and in an alloy it also counts how the atoms share the space.", "Our own script averages the atoms' charges, and gives any maximum of the density on a bond between two like atoms of a non-metal or metalloid to those atoms.", "Electrons between the atoms, as in an electride, count as an atom's unless the density has a maximum there.", "The values leave out spin–orbit coupling.", "The remaining notes are on the crystal's structure and ground state.", "r²SCAN puts Eu's filled 4f levels too high, which narrows the gap of a compound of divalent Eu or closes it, and its volume can be 5% too small.", "r²SCAN can choose the wrong magnetic order in a metal."], "caution": "The crystal's structure or ground state is in some doubt; see the notes after the results.", "structure": {"cell": {"a": 7.462, "b": 4.388, "c": 11.095}, "sites": [["Ca", "2a", 0, 0, 0], ["Eu", "2b", 0.5, 0, 0.1299], ["Rh", "2a", 0, 0, 0.2747], ["Rh", "2b", 0.5, 0, 0.8552], ["Sn", "4c", 0.201, 0, 0.7134], ["Sn", "4c", 0.2969, 0, 0.4183]], "relaxed_in": "r²SCAN", "starting_structure": "a calculated one from the Open Quantum Materials Database"}, "values": {"mean_charges_e": {"Ca": 1.38, "Eu": 1.29, "Rh": -1.13, "Sn": -0.1}, "charges_of_unlike_sites_e": {"Rh1": -1.16, "Rh2": -1.1}, "mean_basin_volumes_Å3": {"Ca": 14.3, "Eu": 20.1, "Rh": 22.7, "Sn": 25.5}}, "ground_state": {"method": "r²SCAN", "program": "our DFT code", "energy_above_hull_meV_per_atom": 1, "magnetic_order": "antiferromagnetic", "kind_of_order_is_decided_in_this_method": false}, "notes_on_the_results": {"notes": ["The remaining notes are on the crystal's structure and ground state.", "The magnetic order is undecided, since the lowest states are too close to rank with confidence."]}, "run_times": {"this_property": ["Our DFT code, r²SCAN single point with Bader charges (16 atoms, 288 k-points, spin-polarised): 6.5 min on 16 vCPUs (Intel Xeon)."]}}